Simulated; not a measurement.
{"formula": "RaGdAgTe3", "space_group": "Cmcm", "property": "relaxed structure and formation energy", "method": {"name": "r²SCAN+rVV10", "program": "dft", "known_error": "On compounds with a large volume per atom in our tests, it missed measured formation enthalpies by 0.06 eV per atom and volumes by 1.7% on average."}, "notes": ["DFT took every step of the relaxation. No distortion of lower symmetry was looked for, except any that an order of spins or orbitals brings, so the crystal may be unstable against one.", "The values with spin–orbit coupling rest on a further run, with no atom moved and the spins started along c. All the others leave it out.", "The hull is built from a list of measured and predicted phases of these elements, in the same method. Most of those were relaxed by a learned potential and then loosely by DFT, which in a few left the potential's cell as it was.", "In our tests the cohesive energies of 22 transition metals missed by 0.4 eV per atom on average, and a compound carries its elements' errors in proportion.", "A label such as Te1 counts that element's sites, in the structure's order.", "Our list of phases has no other structure of this formula, so none was compared.", "Nearly all the compounds of Ra from which the hull is built are copies of like elements' compounds, so a missing competing phase is likelier than usual.", "Radium has no stable isotope, so this crystal is radioactive.", "Without spin–orbit coupling, a narrow gap in r²SCAN+rVV10 of a compound of Sb, Te, Hg or Tl can be too wide as well as too narrow.", "With spin–orbit coupling a gap in r²SCAN+rVV10 is usually too narrow, so it needn't be nearer the real one than the gap without.", "r²SCAN+rVV10 can choose the wrong magnetic order, or give one to a crystal that really has none."], "caution": "Some of these results are doubtful; see the notes after them.", "structure": {"cell": {"a": 4.563, "b": 15.243, "c": 11.529}, "sites": [["Ag", "4c", 0, 0.467, 0.25], ["Ra", "4c", 0, 0.7528, 0.25], ["Gd", "4a", 0, 0, 0], ["Te", "4c", 0, 0.0749, 0.25], ["Te", "8f", 0, 0.3629, 0.0504]], "relaxed_in": "r²SCAN+rVV10", "before_relaxation": {"source": "a guess, made by putting other elements into another crystal's structure, with its cell estimated from like compounds, by learned potentials and a fit to DFT's volumes", "space_group": "Cmcm", "cell": {"a": 4.626, "b": 15.453, "c": 11.672}, "sites": [["Ag", "4c", 0, 0.4716, 0.25], ["Ra", "4c", 0, 0.7541, 0.25], ["Gd", "4a", 0, 0, 0], ["Te", "4c", 0, 0.0804, 0.25], ["Te", "8f", 0, 0.3626, 0.055]]}}, "values": {"formation_energy_eV_per_atom": -1.456, "energy_above_hull_meV_per_atom": 0, "cohesive_energy_eV_per_atom": 4.23, "band_gap_eV": 1.09, "gap_is_direct": false, "least_direct_gap_eV": 1.4, "density_g_per_cm3": 7.24, "volume_Å3_per_atom": 33.41, "magnetic_order": "antiferromagnetic", "kind_of_order_is_decided_in_this_method": false, "net_moment_μB_per_formula_unit": 0.0, "formation_energy_with_spin_orbit_eV_per_atom": -1.448, "band_gap_with_spin_orbit_eV": 0.85, "dimensions_of_bonding": 3, "is_polar": false, "nearest_neighbours_Å": {"Ag–Te": 2.8, "Gd–Te": 3.1, "Ra–Te": 3.54}, "neighbours": {"Ag": "4 Te (2 at 2.80 and 2 at 2.81 Å) [AgTe₄ tetrahedron]", "Ra": "8 Te (2 at 3.54, 4 at 3.65 and 2 at 3.89 Å)", "Gd": "6 Te (2 at 3.10 and 4 at 3.15 Å) [GdTe₆ octahedron, angles 86 to 94°]", "Te1": "2 Ag at 2.81 Å (108° apart), 2 Gd at 3.10 Å and 2 Ra at 3.54 Å", "Te2": "1 Ag at 2.80 Å, 2 Gd at 3.15 Å and 3 Ra (2 at 3.65 and 1 at 3.89 Å)"}, "shortest_distances_of_other_pairs_Å": {"Ag–Gd": 3.71, "Ag–Ra": 3.98}, "lowest_mixture_of_other_formulas": [{"formula": "RaGd2Te4", "space_group": "Pnma", "share_of_atoms": 0.583, "formation_energy_eV_per_atom": -1.791, "structure_is_by_analogy": true}, {"formula": "RaAg2Te2", "space_group": "Pnma", "share_of_atoms": 0.417, "formation_energy_eV_per_atom": -0.886, "structure_is_by_analogy": true}], "energy_above_that_mixture_meV_per_atom": -42}, "notes_on_the_results": {"notes": ["The lowest orders that were compared lie within 1 meV per magnetic atom of each other, so in this method the crystal would order only below about 10 K, if at all, unless other pairs of spins couple more strongly.", "Through its 4 Te, Ag shares edges with 3 Ra and 4 Gd, and corners with 2 Ag (Ag–Te–Ag 108°) and 4 Ra. Through its 8 Te, Ra shares faces with 2 Ra, edges with 3 Ag, 4 Ra and 6 Gd, and corners with 4 Ag and 4 Gd. Through its 6 Te, Gd shares edges with 4 Ag, 6 Ra and 2 Gd, and corners with 4 Ra and 2 Gd (Gd–Te–Gd 137°).", "The formation energy is relative to fcc Ag, bcc Ra, ferromagnetic hcp Gd and trigonal Te.", "The relaxed crystal is itself among the listed phases, one built by analogy with a form of BaYAgTe₃.", "The magnetic order is undecided, since the lowest states are too close to rank with confidence.", "The gap depends on the order: in r²SCAN+rVV10 and on the same k-points, another state, with a net moment of 7.0 μB per formula unit, has a gap that is 0.20 eV narrower.", "The band gap is indirect, from Γ to the zone-boundary point k = (0, 1, 0). The least direct gap lies at the zone-boundary point k = (0, 1, 0). Here k is in the reciprocal axes of the conventional cell."]}, "run_times": {"relaxation_and_ground_state": ["r²SCAN+rVV10 single point (12 atoms, 24 k-points, spin-polarised): 3.1 min on 4 vCPUs (Intel Xeon).", "r²SCAN+rVV10 single point, 14 runs (spin-polarised): from 37 s (12 atoms, 81 k-points, light settings) to 3.2 min (24 atoms, 40 k-points, light settings) on 16 vCPUs (Intel Xeon), summing to 22 min.", "r²SCAN+rVV10 relaxation (12 atoms, 81 k-points, spin-polarised, 7 steps): 4.0 min on 16 vCPUs (Intel Xeon).", "r²SCAN+rVV10 single point with band energies, 3 runs (12 atoms, spin-polarised): from 40 s (20 k-points, bands at 9 k-points) to 2.4 min (120 k-points, bands at 62 k-points) on 16 vCPUs (Intel Xeon), summing to 4.5 min.", "r²SCAN+rVV10+SOC single point with band energies, 2 runs (12 atoms, 20 k-points): 3.4 min (bands at 9 k-points) and 7.2 min (with a search for the band edges over many further k-points) on 16 vCPUs.", "Together these used 11 vCPU-hours."]}}